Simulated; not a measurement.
{"formula": "Ag2PdCr2O6", "space_group": "C2/m", "property": "magnetic ordering temperature, exchange couplings and magnons", "method": {"name": "r²SCAN+U (U = 1 eV on Cr) fit to collinear orders' energies, with a classical Monte Carlo", "program": "The DFT code and UppASD 6.0.2", "known_error": "On oxides and fluorides with a U it was mostly too low, and came within a quarter of the measured ordering temperature for 7 of 9 in our first test but only 1 of 11 in a second, where it gave 0.1 to 2 times the measured one, and it was far too high for a ferromagnetic iodide."}, "notes": ["These values belong to the calculated collinear order, which may well not be the real one, and another order would have others.", "The couplings are from the energies of collinear orders, with the relaxed crystal held. 19 runs were made, in cells of up to 22 atoms. The k-meshes have 30 to 63 points.", "The model leaves out anisotropy, which can hold a collinear order against a small gain.", "The Curie–Weiss temperature is much rougher than an ordering temperature, and can have the wrong sign where couplings compete.", "A coupling's neighbours are the number of such pairs that an atom of its first site has, on average.", "With the same couplings, quantum spins S would have mean-field and Curie–Weiss temperatures (S + 1)/S times as large as these classical ones.", "With a U the couplings and magnons may still be too strong. Classical spins order too low, which can hide that in the temperature.", "The remaining notes are on the crystal's structure and ground state.", "In our tests on oxides, the gap in r²SCAN with a U missed measured ones by 0.5 eV on average, and was about as often too wide as too narrow.", "r²SCAN+U can choose the wrong magnetic order, or give one to a crystal that really has none."], "caution": "Some of these results are doubtful; see the notes after them.", "values": {"neel_temperature_K": null, "mean_field_temperature_K": null, "curie_weiss_temperature_K": -33, "model_keeps_the_order": false, "magnon_bandwidth_meV": null, "mean_spins_with_what_they_induce_μB": {"Cr": 3.0}, "chief_couplings": [{"pair": "Cr–Cr", "distance_Å": 2.89, "neighbours": 1, "spins": "opposed", "J_meV": -0.43}, {"pair": "Cr–Cr", "distance_Å": 3.04, "neighbours": 2, "spins": "opposed", "J_meV": -1.62}, {"pair": "Cr–Cr", "distance_Å": 5.17, "neighbours": 4, "spins": "parallel", "J_meV": 0.25}, {"pair": "Cr–Cr", "distance_Å": 5.19, "neighbours": 2, "spins": "parallel", "J_meV": 0.17}, {"pair": "Cr–Cr", "distance_Å": 5.94, "neighbours": 2, "spins": "opposed", "J_meV": -3.01}, {"pair": "Cr–Cr", "distance_Å": 6.39, "neighbours": 2, "spins": "parallel", "J_meV": -0.05}]}, "structure": {"cell": {"a": 5.185, "b": 8.944, "c": 6.387, "beta": 104.16}, "sites": [["Ag", "4g", 0, 0.1656, 0], ["Pd", "2c", 0, 0, 0.5], ["Cr", "4h", 0, 0.3384, 0.5], ["O", "4i", 0.3851, 0, 0.6625], ["O", "8j", 0.1191, 0.1685, 0.3366]], "relaxed_in": "r²SCAN+U (U = 1 eV on Cr)", "starting_structure": "a calculated one from the Alexandria database"}, "ground_state": {"method": "r²SCAN+U", "program": "dft", "energy_above_hull_meV_per_atom": 43, "magnetic_order": "antiferromagnetic"}, "notes_on_the_results": {"notes": ["They are fitted to E = −Σ J e·e over pairs of unit vectors, so a positive J favours parallel spins. There are 7 couplings, out to 6.5 Å, which take in those of longer bonds. Of the couplings, 1 is too small to tell from none, and taken as none. The fit has no separate term for one bond within that reach, at 6.05 Å, so its coupling is either missing or taken in by others. The fit misses the energies by 0.05 meV per spin, where those energies span 9.8 meV per spin.", "All of one atom's couplings add up to: Cr +10.9 meV. In such a sum each counts as positive where it favours this order. In the model, parallel spins lie 9.7 meV per spin above this order, with the structure held.", "Cooled in UppASD, the model ends in another collinear order, 0.11 meV per spin below this order. That gain is 1.9% of the cooled state's energy. In that state the Cr–Cr pairs at 6.39 Å that are parallel in this order have a mean cosine of −1.00.", "In a classical Monte Carlo (UppASD) the cooled state orders at 27 K, against 43 K in mean field. Since that state isn't the collinear order that was calculated, neither of its temperatures is given as a value. In one direction its order has next to no stiffness, since its layers or chains are hardly coupled or since couplings cancel, and a lone layer or chain of such spins never quite orders. So the Monte Carlo's figure is only an estimate: the temperature at which the order spreads across the finite sample that was simulated, or across one of its layers. Whether and where the real crystal orders would depend on its anisotropy and on quantum fluctuations, which are left out."]}, "run_times": {"this_property": ["r²SCAN+U single point, 8 runs (spin-polarised): from 18 s (11 atoms, 63 k-points) to 36 s (22 atoms, 40 k-points) on 4 vCPUs (AMD EPYC), summing to 3.8 min.", "r²SCAN+U single point, 11 runs (22 atoms, spin-polarised): from 10 s to 21 s (both of those: 45 k-points) on 16 vCPUs (AMD EPYC), summing to 2.5 min.", "UppASD, classical Heisenberg Monte Carlo temperature scan with the model's ground state (2 spins and 13 couplings per cell, supercells of some thousands of spins): 43 s on 16 vCPUs (AMD EPYC).", "Together these used 67 vCPU-minutes."]}}